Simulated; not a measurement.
{"formula": "NaCaUCl6", "space_group": "P-31c", "property": "effective masses", "method": {"name": "r²SCAN+U without spin–orbit coupling or phonons, as the bare bands' conductivity masses, averaged over each edge's carriers at 300 K", "program": "The DFT code and BoltzTraP2 26.3.1"}, "notes": ["A carrier's mass is the harmonic mean over directions.", "The distance to the next band is the least at one k-point, among the states within 0.1 eV of the edge.", "A density-of-states mass is that of one band with both spins which would hold as many carriers.", "Spin–orbit coupling splits a degenerate valence top, and can make the holes' density-of-states mass lighter.", "The moments are held in their order, which a real crystal may have lost at 300 K. Another order, even of nearly the same energy, can halve or double a heavy mass.", "Values are capped at 50 mₑ. A heavier mass is only rough, and the interpolation's noise can make it far too light.", "These masses can depend strongly on the U, and with the same U two codes differed by a quarter in one of our tests. Real carriers in such a crystal may hop as small polarons, which are left out.", "In reality an actinide's 5f bands are much changed by spin–orbit coupling and by correlation, which are left out, so the figures for any edge that is made of them are only a rough guide.", "Coordinates of k are in the reciprocal axes of the conventional cell.", "The remaining notes are on the crystal's structure and ground state.", "The ground state's moments on uranium are the spins alone, without the orbital moments that spin–orbit coupling brings. The real moments on uranium, and their order, may be quite different, or they may vanish.", "In our tests on UO₂, CeO₂ and CeF₃, the gap in r²SCAN+U was about 1 to 3 eV too narrow (against the measured gaps in Chen and Kaltsoyannis, J. Phys. Chem. C 126, 11426, 2022; Lukens et al., Chemical Science, 2023; and Itoh et al., Journal of Luminescence, 2009).", "With spin–orbit coupling a gap in r²SCAN+U is usually too narrow, so it needn't be nearer the real one than the gap without.", "r²SCAN+U can choose the wrong magnetic order, or give one to a crystal that really has none."], "caution": "Some of these results are doubtful; see the notes after them.", "values": {"electron_mass_mₑ": 3.6, "electron_masses_by_direction_mₑ": {"in the ab plane": 3.1, "along c": 5.0}, "electron_density_of_states_mass_mₑ": 3.4, "effective_density_of_conduction_states_at_300_K_per_cm3": 1.6e+20, "conduction_bottom_at": "M", "distance_to_the_next_conduction_band_of_its_spin_eV": 0.0, "distance_to_the_conduction_bottom_of_the_other_spin_eV": 0.44, "hole_mass_mₑ": "over 50", "hole_masses_by_direction_mₑ": {"in the ab plane": "over 50", "along c": "over 50"}, "hole_density_of_states_mass_mₑ": 36, "effective_density_of_valence_states_at_300_K_per_cm3": 5.5e+21, "valence_top_at": "near k = (0.67, −0.33, 0.4)", "distance_to_the_next_valence_band_of_its_spin_eV": 0.0, "distance_to_the_valence_top_of_the_other_spin_eV": "over 3"}, "structure": {"cell": {"a": 7.077, "c": 12.137}, "sites": [["Na", "2b", 0, 0, 0], ["Ca", "2c", "1/3", "2/3", 0.25], ["U", "2d", "2/3", "1/3", 0.25], ["Cl", "12i", 0.0043, 0.3468, 0.1271]], "relaxed_in": "r²SCAN+U (U = 1 eV on uranium)", "starting_structure": "a calculated one from the Alexandria database"}, "ground_state": {"method": "r²SCAN+U", "program": "dft", "energy_above_hull_meV_per_atom": 43, "magnetic_order": "ferromagnetic", "kind_of_order_is_decided_in_this_method": false}, "notes_on_the_results": {"notes": ["The valence band comes within 0.02 eV of its top at M too.", "Holes, whose edge lies at a point near k = (0.67, −0.33, 0.4): 210 mₑ in the ab plane and 1100 along c, with a harmonic mean of 290. Their band comes within 0.02 eV of that edge at M, where the gap counts as direct. Their density-of-states mass, that of one band with both spins which would hold as many carriers as all their valleys do, is 36.3 mₑ. Two bands of one spin meet at the edge, to within 5 meV. The other spin's edge lies about 3.07 eV lower.", "The remaining notes are on the crystal's structure and ground state.", "The magnetic order is undecided, since the lowest states are too close to rank with confidence. The spins lie 7.1 Å or more apart and hardly couple, so they would be paramagnetic at all but the lowest temperatures.", "The gap depends on the order: in r²SCAN+U and on the same k-points, another state, with opposed spins and no net moment, has a gap that is 0.06 eV wider."], "on_the_method": {"known_error": "We have no test on magnets or on bands as narrow as its electrons' and holes', whose masses depend strongly on the functional and the U, and whose real carriers often hop as small polarons."}}, "run_times": {"this_property": ["r²SCAN+U single point with band energies, 6 runs (18 atoms, 75 k-points, spin-polarised): from 22 s (bands at 24 k-points) to 3.1 min (bands at 320 k-points) on 16 vCPUs, summing to 8.4 min.", "BoltzTraP2, band interpolation and Boltzmann transport (18 atoms, 19 bands, 68 irreducible k-points): 7 s on 4 vCPUs (AMD EPYC).", "Together these used 2.3 vCPU-hours."]}}